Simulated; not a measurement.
{"formula": "YCuO2", "space_group": "R-3m", "property": "surface energy and band edges", "of": {"face": "(1 1 -2 0)", "termination": "YCuO2, with YCuO2 at 1.77 Å beneath it as cut"}, "method": {"name": "r²SCAN on a slab, with HSE06 for the band edges that are marked so", "program": "dft", "known_error": "In our tests on ten faces, ionisation energies were on average 0.4 eV off in HSE06 and 0.8 in r²SCAN, and up to 1.1 and 1.7 too low (MgO), and seven faces' affinities 0.3 and 0.4 eV off on average, and up to 0.9 and 1.2; the surface energy is untested."}, "notes": ["The band edges are the crystal's own, and leave out the face's states in the gap.", "The cut breaks 11.5 Y–O (2.28 Å) bonds per nm², for the two new faces together.", "The slab is bare and stoichiometric. A learned potential (PET-OMat) chose its cut and starting positions, from which r²SCAN relaxed it, with its middle held. A reconstruction may have been missed.", "The remaining notes are on the crystal's structure and ground state.", "r²SCAN binds monovalent Cu in oxides too weakly against divalent Cu and the metal, by about 0.1 eV for each Cu atom in our test against measurement. So it makes Cu₂O unstable against CuO and Cu, though the real one is stable.", "r²SCAN puts Cu's and Ag's filled d levels too high, so such a compound's gap is typically 0.8 to 1.5 eV too narrow, and can close."], "caution": "Some of these results are doubtful; see the notes after them.", "structure": {"cell": {"a": 3.533, "c": 17.001}, "sites": [["Y", "3a", 0, 0, 0], ["Cu", "3b", 0, 0, 0.5], ["O", "6c", 0, 0, 0.3936]], "relaxed_in": "r²SCAN", "starting_structure": "a calculated one from the Materials Project", "slab": {"atoms": 40, "thickness_A": 17.7, "surface_cell": {"a": 6.02, "b": 6.12, "gamma": 109.8}}}, "values": {"surface_energy_J_per_m2": 1.13, "ionisation_energy_eV": 4.15, "electron_affinity_eV": 1.24, "ionisation_energy_hse06_eV": 4.75, "electron_affinity_hse06_eV": 0.84, "gap_at_face_eV": 2.37, "filled_surface_states_above_valence_top_eV": 0.34, "empty_surface_states_below_conduction_bottom_eV": 0.21, "tensile_surface_stress_averaged_over_directions_N_per_m": -0.2, "outer_atoms_move_out_from_slab_middle_A": {"Y": -0.18, "O": -0.11, "Cu": -0.16}}, "ground_state": {"method": "r²SCAN", "program": "dft", "energy_above_hull_meV_per_atom": 21, "magnetic_order": "none"}, "notes_on_the_results": {"notes": ["The lowest of the face's empty states lies only 1.45 eV under the vacuum level, and so may reach well outside the face."]}, "run_times": {"this_property": ["The learned potential PET-OMat, first guess at the structure, which DFT may not use (4 atoms): 9 s on 4 vCPUs (Intel Xeon).", "The learned potential PET-OMat, screening and relaxations of candidate slabs, 3 runs (at most 128 atoms): from 22 s (1 face) to 2.6 min (12 faces) on 16 vCPUs, summing to 3.9 min.", "r²SCAN relaxation in a fixed cell, 8 runs (cell with vacuum): from 18 s (28 atoms, 15 k-points, 2 steps) to 9.2 min (80 atoms, 10 k-points, 7 steps) on 16 vCPUs (AMD EPYC), summing to 23 min.", "r²SCAN single point, 10 runs: from 4 s (4 atoms, 216 k-points) to 94 s (56 atoms, 4 k-points, cell with vacuum) on 4 vCPUs (AMD EPYC), summing to 4.9 min.", "r²SCAN single point, 6 runs (cell with vacuum): from 23 s (56 atoms, 4 k-points) to 1.9 min (80 atoms, 12 k-points) on 16 vCPUs, summing to 5.9 min.", "r²SCAN single point with band energies, 4 runs (cell with vacuum): from 29 s (28 atoms, 24 k-points, bands at 28 k-points) to 5.2 min (80 atoms, 12 k-points, bands at 23 k-points) on 16 vCPUs (AMD EPYC), summing to 10 min.", "r²SCAN single point with band energies, 2 runs (4 atoms, bands at 1 k-point): 1 s (108 k-points) and 2 s (196 k-points) on 4 vCPUs (AMD EPYC).", "HSE06 single point with band energies, 2 runs (4 atoms, 196 k-points): 40 s (bands at 1 k-point) and 44 s (bands at 3 k-points) on 16 vCPUs (Intel Xeon).", "HSE06 single point, 4 runs (cell with vacuum): from 1.8 min (20 atoms, 8 k-points) to 80 min (56 atoms, 4 k-points) on 16 vCPUs (AMD EPYC), summing to 2.6 h.", "Together these used 54 vCPU-hours.", "These runs were for 4 cuts of its faces together."]}}